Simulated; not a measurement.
{"formula": "La6MgCo2", "space_group": "Immm", "property": "plasma frequency and Fermi velocity", "method": {"name": "r²SCAN", "program": "The DFT code and BoltzTraP2 26.3.1", "known_error": "In our tests on 28 metals, its plasma frequencies missed the measured ones by 13% in the median and were mostly too high, most of all in the magnets Fe and FeSn, at 1.7 and 2.6 times the measured."}, "notes": ["BoltzTraP2 interpolated the bands from 3736 irreducible k-points. The sums over the Fermi surface are at 300 K, without spin–orbit coupling. The plasma frequency is Drude's, unscreened. All electrons are taken to have one mean free path λ, which isn't calculated. Correlations that make electrons heavier are left out.", "The remaining notes are on the crystal's structure and ground state.", "r²SCAN puts the magnetic metals Cr, Fe and Co too low in energy beside many of their compounds, so one that has been made can seem unstable, most of all where that element is among its competing phases."], "values": {"plasma_frequency_eV": 1.86, "rms_fermi_velocity_1e5_m_per_s": 1.83, "resistivity_times_mean_free_path_1e-16_ohm_m2": 28.4, "lowest_plasma_frequency_eV": 1.71, "highest_plasma_frequency_eV": 2.03, "resistivity_times_mean_free_path_along_best_axis_1e-16_ohm_m2": 24.9, "resistivity_times_mean_free_path_along_worst_axis_1e-16_ohm_m2": 33.1}, "structure": {"cell": {"a": 9.499, "b": 10.555, "c": 10.572}, "sites": [["La", "8l", 0, 0.2069, 0.2211], ["La", "8m", 0.3183, 0, 0.3282], ["La", "8n", 0.3014, 0.1723, 0], ["Mg", "2a", 0, 0, 0], ["Mg", "2c", 0.5, 0.5, 0], ["Co", "4g", 0, 0.2725, 0], ["Co", "4j", 0.5, 0, 0.1501]], "relaxed_in": "r²SCAN", "starting_structure": "a calculated one from the Alexandria database"}, "ground_state": {"method": "r²SCAN", "program": "dft", "energy_above_hull_meV_per_atom": 31, "magnetic_order": "none"}, "notes_on_the_results": {"notes": ["The plasma frequency is 2.03 eV along a, 1.82 along c and 1.71 along b, with a root mean square of 1.86. On their own k-mesh, these sums have 1.17 states per eV and atom at the Fermi level.", "The resistivity times λ is 24.9 × 10⁻¹⁶ Ω m² along a, 28.3 along c and 33.1 along b, with a harmonic mean of 28.4."]}, "run_times": {"this_property": ["r²SCAN single point with band energies, 15 runs (18 atoms, 96 k-points): from 29 s (bands at 38 k-points) to 2.7 min (bands at 934 k-points) on 16 vCPUs (AMD EPYC), summing to 25 min.", "BoltzTraP2, band interpolation and Boltzmann transport, 5 runs (18 atoms, 12 bands): from 4 s (38 irreducible k-points) to 16 s (1,245 irreducible k-points) on 4 vCPUs (AMD EPYC), summing to 34 s.", "BoltzTraP2, band interpolation and Boltzmann transport (18 atoms, 12 bands, 3,736 irreducible k-points): 61 s on 32 vCPUs (AMD EPYC).", "Together these used 7.2 vCPU-hours."]}}